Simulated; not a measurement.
{"formula": "La2Ni3RuSn4", "space_group": "P-4m2", "property": "plasma frequency and Fermi velocity", "method": {"name": "r²SCAN", "program": "The DFT code and BoltzTraP2 26.3.1", "known_error": "In our tests on 28 metals, its plasma frequencies missed the measured ones by 13% in the median and were mostly too high, most of all in the magnets Fe and FeSn, at 1.7 and 2.6 times the measured."}, "notes": ["BoltzTraP2 interpolated the bands from 654 irreducible k-points. The sums over the Fermi surface are at 300 K, without spin–orbit coupling. The plasma frequency is Drude's, unscreened. All electrons are taken to have one mean free path λ, which isn't calculated. Correlations that make electrons heavier are left out."], "values": {"plasma_frequency_eV": 3.45, "rms_fermi_velocity_1e5_m_per_s": 4.14, "resistivity_times_mean_free_path_1e-16_ohm_m2": 18.0, "lowest_plasma_frequency_eV": 2.21, "highest_plasma_frequency_eV": 3.93, "resistivity_times_mean_free_path_along_best_axis_1e-16_ohm_m2": 13.9, "resistivity_times_mean_free_path_along_worst_axis_1e-16_ohm_m2": 43.2}, "structure": {"cell": {"a": 4.434, "c": 10.49}, "sites": [["La", "2g", 0, 0.5, 0.2477], ["Ni", "1a", 0, 0, 0], ["Ni", "2g", 0, 0.5, 0.6261], ["Ru", "1b", 0.5, 0.5, 0], ["Sn", "1c", 0.5, 0.5, 0.5], ["Sn", "1d", 0, 0, 0.5], ["Sn", "2g", 0, 0.5, 0.8681]], "relaxed_in": "r²SCAN", "starting_structure": "a calculated one from the Alexandria database"}, "ground_state": {"method": "r²SCAN", "program": "dft", "energy_above_hull_meV_per_atom": 36, "magnetic_order": "none"}, "notes_on_the_results": {"notes": ["The plasma frequency is 3.93 eV in the ab plane and 2.21 along c, with a root mean square of 3.45. On their own k-mesh, these sums have 0.55 states per eV and atom at the Fermi level.", "The resistivity times λ is 13.9 × 10⁻¹⁶ Ω m² in the ab plane and 43.2 along c, with a harmonic mean of 18.0."]}, "run_times": {"this_property": ["r²SCAN single point with band energies (10 atoms, 256 k-points, bands at 50 k-points): 36 s on 4 vCPUs (AMD EPYC).", "r²SCAN single point with band energies, 6 runs (10 atoms, 256 k-points): from 10 s (bands at 105 k-points) to 42 s (bands at 320 k-points) on 16 vCPUs (AMD EPYC), summing to 2.9 min.", "BoltzTraP2, band interpolation and Boltzmann transport, 4 runs (10 atoms, 7 bands): from 3 s (252 irreducible k-points) to 7 s (654 irreducible k-points) on 4 vCPUs (AMD EPYC), summing to 18 s.", "Together these used 51 vCPU-minutes."]}}